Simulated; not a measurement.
{"formula": "CdHfGeO5", "space_group": "C2/c", "property": "effective masses", "method": {"name": "r²SCAN without spin–orbit coupling or phonons, as the bare bands' conductivity masses, averaged over each edge's carriers at 300 K", "program": "The DFT code and BoltzTraP2 26.3.1", "known_error": "We have no test on bands as narrow as its holes', whose masses depend strongly on the functional, and whose real carriers often hop as small polarons, while in our tests the electrons' masses of 12 semiconductors were 8% off HSE06's."}, "notes": ["A carrier's mass is the harmonic mean over directions.", "The distance to the next band is the least at one k-point, among the states within 0.1 eV of the edge.", "Coordinates of k are in the reciprocal axes of the conventional cell.", "The remaining notes are on the crystal's structure and ground state.", "The gap in r²SCAN is typically 20 to 30% too narrow, by our tests."], "caution": "The crystal's structure or ground state is in some doubt; see the notes after the results.", "structure": {"cell": {"a": 6.844, "b": 8.957, "c": 7.52, "beta": 113.85}, "sites": [["Cd", "4e", 0, 0.3303, 0.25], ["Hf", "4a", 0, 0, 0], ["Ge", "4e", 0, 0.6763, 0.25], ["O", "4e", 0, 0.0878, 0.25], ["O", "8f", 0.1122, 0.2099, 0.6267], ["O", "8f", 0.1775, 0.4487, 0.9161]], "relaxed_in": "r²SCAN", "starting_structure": "a calculated one from the Alexandria database"}, "values": {"electron_mass_mₑ": 0.39, "electron_masses_by_direction_mₑ": {"along b": 0.34, "at 9° from the normal to the bc plane": 0.37, "at 9° from c": 0.47}, "electron_density_of_states_mass_mₑ": 0.38, "effective_density_of_conduction_states_at_300_K_per_cm3": 6e+18, "conduction_bottom_at": "Γ", "distance_to_the_next_conduction_band_eV": 2.15, "hole_mass_mₑ": 4.2, "hole_masses_by_direction_mₑ": {"at 7° from [101]": 2.2, "at 2° from [10−1]": 6.2, "along b": 11}, "hole_density_of_states_mass_mₑ": 10, "effective_density_of_valence_states_at_300_K_per_cm3": 8.2e+20, "valence_top_at": "near k = (0.5, 0.02, −0.48)", "distance_to_the_next_valence_band_eV": 0.0}, "ground_state": {"method": "r²SCAN", "program": "dft", "energy_above_hull_meV_per_atom": 42, "magnetic_order": "none"}, "notes_on_the_results": {"notes": ["The remaining notes are on the crystal's structure and ground state.", "The crystal's relaxation moved far from the starting structure."]}, "run_times": {"this_property": ["r²SCAN single point with band energies, 5 runs (16 atoms, 45 k-points): from 11 s (bands at 265 k-points) to 43 s (bands at 320 k-points) on 16 vCPUs, summing to 1.9 min.", "r²SCAN single point with band energies (16 atoms, 45 k-points, bands at 1 k-point): 11 s on 4 vCPUs (Intel Xeon).", "BoltzTraP2, band interpolation and Boltzmann transport (16 atoms, 6 bands, 610 irreducible k-points): 7 s on 4 vCPUs (AMD EPYC).", "Together these used 32 vCPU-minutes."]}}